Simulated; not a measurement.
{"formula": "NiIr2Pt", "space_group": "P4mm", "property": "orbital make-up of the electronic states", "method": {"name": "r²SCAN, with Löwdin's projections of the states", "program": "our DFT code", "known_error": "In our tests on 61 crystals, our DFT code and VASP agreed within 0.05 eV on a centre and 1 point on a share nine times in ten, but another choice of orbitals often changes a share by 10 to 60% of itself, and typically moves a centre by 0.1 eV, or by 0.3 for an early metal's d and 0.7 for a metal's p."}, "notes": ["Our DFT code projects the states on free atoms' orbitals, made orthogonal by Löwdin's method, and our own script averages over energy, so counts and shares are approximate.", "A shell's centre is the mean energy of the middle 80% of its filled states, over all its element's atoms, and its marks are the means around their 10% and 90% points. Its count includes its share of the bonds, so a formally empty shell has one too.", "Energies are from the Fermi level, and states are counted down to −12 eV. A shell may have gaps between its marks, so its centre is a mean and needn't be a level. Weight in a distant band can pull a mark far out, and the centre too.", "Densities of states are of both spins, and are converged to about 5%, except beside narrow peaks and in dips. Those at the Fermi level are averaged over about 0.1 eV, so beside a steep edge they take in its tail.", "The rest of the states lies in shells that aren't named, such as most elements' outer s, or in no orbital, as between the atoms. Most metals' empty p shells aren't projected on, so their neighbours' counts and shares take in part of that weight.", "These states are calculated without spin–orbit coupling, which would split Ir 5d and Pt 5d."], "caution": "The crystal's structure or ground state is in some doubt; see the notes after the results.", "structure": {"cell": {"a": 2.714, "c": 7.393}, "sites": [["Ni", "1a", 0, 0, 0], ["Ir", "1a", 0, 0, 0.4843], ["Ir", "1b", 0.5, 0.5, 0.2335], ["Pt", "1b", 0.5, 0.5, 0.7568]], "relaxed_in": "r²SCAN", "starting_structure": "a calculated one from the Alexandria database"}, "values": {"filled_shells": {"Ni 3d": {"electrons_per_atom": 8.7, "centre_eV": -1.92, "lower_mark_eV": -4.2, "upper_mark_eV": -0.5}, "Ir 5d": {"electrons_per_atom": 7.9, "centre_eV": -3.89, "lower_mark_eV": -6.8, "upper_mark_eV": -0.9}, "Pt 5d": {"electrons_per_atom": 8.9, "centre_eV": -3.92, "lower_mark_eV": -6.4, "upper_mark_eV": -1.1}}, "states_at_the_fermi_level_per_eV_per_atom": 0.93, "mean_states_per_eV_per_atom_in_ranges_from_the_fermi_level": {"−1.5 to 0 eV": 1.3, "−0.3 to 0 eV": 0.96, "0 to 0.3 eV": 0.96, "0 to 1.5 eV": 0.84}, "shares_at_the_fermi_level_percent": {"Ir 5d": 50, "Ni 3d": 26, "Pt 5d": 17, "the rest": 7}, "states_at_the_fermi_level_per_eV_per_atom_of_its_element": {"Ni 3d": 0.97, "Ir 5d": 0.94, "Pt 5d": 0.62}}, "ground_state": {"method": "r²SCAN", "program": "our DFT code", "energy_above_hull_meV_per_atom": 64, "magnetic_order": "antiferromagnetic", "kind_of_order_is_decided_in_this_method": false}, "notes_on_the_results": {"notes": ["Within 1.5 eV of the Fermi level the density of states, per eV and atom and averaged over about 0.1 eV, is highest (1.50) at −0.65 eV. Within 1.5 eV of the Fermi level it is lowest (0.32) at the upper end of that range.", "The remaining notes are on the crystal's structure and ground state.", "The magnetic order is undecided, since the lowest states are too close to rank with confidence. DFT often gives a metal weak moments that the real one lacks, so this one's may not be real."]}, "run_times": {"this_property": ["Our DFT code, r²SCAN single point with density of states (8 atoms, 405 k-points, 2,601-point k-mesh for the density of states, spin-polarised): 30 s on 16 vCPUs (AMD EPYC)."]}}